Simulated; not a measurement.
{"formula": "NaBa2ReO6", "space_group": "Fm-3m", "property": "band gap", "method": {"name": "HSE06, without phonons or spin–orbit coupling, but for the values that name the coupling", "program": "dft", "known_error": "In our tests on 25 oxides of early transition metals to which it gave 2 to 4 eV, HSE06 missed the measured gap, mostly an edge of absorption, by 0.4 eV on average, and was usually too wide."}, "notes": ["The change that spin–orbit coupling makes to the gap is from HSE06 made self-consistent with it."], "structure": {"cell": {"a": 8.296}, "sites": [["Na", "4a", 0, 0, 0], ["Ba", "8c", 0.25, 0.25, 0.25], ["Re", "4b", 0.5, 0.5, 0.5], ["O", "24e", 0.274, 0, 0]], "relaxed_in": "r²SCAN", "starting_structure": "a measured one from the Crystallography Open Database"}, "values": {"band_gap_eV": 3.3, "gap_type": "indirect", "valence_top_at": "Γ", "conduction_bottom_at": "X", "least_direct_gap_eV": 3.35, "least_direct_gap_at": "X", "band_gap_with_spin_orbit_eV": 3.28, "least_direct_gap_with_spin_orbit_eV": 3.33}, "ground_state": {"method": "r²SCAN", "program": "dft", "energy_above_hull_meV_per_atom": 0, "band_gap_eV": 2.36, "band_gap_with_spin_orbit_eV": 2.33, "magnetic_order": "none"}, "run_times": {"this_property": ["HSE06 single point (10 atoms, 4×4×4 k-mesh): 9 s on 16 vCPUs (AMD EPYC).", "HSE06 single point with band energies (10 atoms, 3×3×3 k-mesh, bands at 1 k-point): 8 s on 16 vCPUs (AMD EPYC).", "HSE06+SOC single point with band energies (10 atoms, 3×3×3 k-mesh, bands at 1 k-point): 40 s on 16 vCPUs (AMD EPYC).", "Together these used 15 vCPU-minutes."]}}